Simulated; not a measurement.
{"formula": "SmAlO3", "space_group": "Pnma", "property": "relaxed structure and ground state", "method": {"name": "PBE+D3", "program": "our DFT code", "in_general": "The crystal is relaxed with density functional theory in our DFT code, a plane-wave PAW code, using PBE+D3, with spin. That is PBE, a GGA functional, with the D3(BJ) correction for dispersion forces. DFT starts from a learned potential's guess (PET-MAD or PET-OMat) where that lies near the starting structure, and from the starting structure too where the guess goes far. A few collinear magnetic orders are tried wherever a moment survives, and the relaxation keeps the starting symmetry unless such an order lowers it. All this is at 0 K, for perfectly ordered crystals, without zero-point energy, spin–orbit coupling or a Hubbard U.", "caveats": ["Holding 4f in the core can leave false steps in formation energy against La and Lu, which keep it in the valence. We haven't measured them in PBE+D3. A frozen 4f shell overstates the lanthanides' contraction. In our r²SCAN tests against measured cells, insulators' volumes were typically 2% too large with Pr or Nd and 1 to 2% too small with Dy to Tm, against 0.5% too large with Y, La or Lu.", "Our PAW files hold the 4f electrons of Sm in the core, as those of a trivalent ion, so its 4f moments and levels are left out unless a method treats that shell by name."]}, "notes": ["Sm is calculated as trivalent, with its 4f electrons held in the core, so their moment and levels are left out. Its PAW file is pslibrary's, regenerated by Quantum ESPRESSO 7.5's atomic code with an added f projector that was set by agreement with VASP.", "Holding 4f in the core can leave false steps in formation energy against La and Lu, which keep it in the valence. We haven't measured them in PBE+D3. A frozen 4f shell overstates the lanthanides' contraction. In our r²SCAN tests against measured cells, insulators' volumes were typically 2% too large with Pr or Nd and 1 to 2% too small with Dy to Tm, against 0.5% too large with Y, La or Lu."], "values": {"volume_Å3_per_atom": 10.52, "density_g_per_cm3": 7.12, "formation_energy_eV_per_atom": -3.364, "band_gap_eV": 4.77, "least_direct_gap_eV": 4.77, "magnetic_order_without_4f_moments": "none"}, "structure": {"cell": {"a": 5.31, "b": 7.488, "c": 5.29}, "sites": [["Sm", "4c", 0.0323, 0.25, 0.492], ["Al", "4a", 0, 0, 0], ["O", "4c", 0.4885, 0.25, 0.5702], ["O", "8d", 0.2206, 0.5376, 0.7214]], "relaxed_in": "PBE+D3", "starting_structure": "a measured one from the Crystallography Open Database", "before_relaxation": {"space_group": "Pnma", "cell": {"a": 5.29, "b": 7.474, "c": 5.291}, "sites": [["Sm", "4c", 0.024, 0.25, 0.495], ["Al", "4a", 0, 0, 0], ["O", "4c", 0.4903, 0.25, 0.5644], ["O", "8d", 0.223, 0.5335, 0.7234]]}}, "measured": ["Measured at an unlisted temperature: a = 5.290 Å, b = 7.474 Å and c = 5.291 Å (Marezio et al., Journal of Solid State Chemistry 4, 11, 1972; COD 1524853). The relaxed volume is 0.6% larger. In the measured cell, the relaxed fractional coordinates put every atom within 0.05 Å of its measured place."], "notes_on_the_results": {"notes": ["Relaxed SmAlO₃: space group Pnma, 20 atoms in the primitive cell, 10.52 Å³ per atom, 7.12 g/cm³", "Neighbours: Sm has 10 O at 2.33 to 2.98 Å [2 more O at 3.11 Å]. Al has 6 O (2 at 1.90 and 4 at 1.91 Å) [AlO₆ octahedron]. O1 has 2 Al at 1.91 Å (157° apart) and 4 Sm (2 at 2.33 to 2.46 and 2 at 2.92 to 2.98 Å). O2 has 2 Al at 1.90 and 1.91 Å (159° apart) and 3 Sm (1 at 2.37, 1 at 2.51 and 1 at 2.67 Å). The shortest Sm–Al distance is 3.11 Å, Sm–Sm 3.69 Å and Al–Al 3.74 Å.", "Formation energy: −3.364 eV per atom, from rhombohedral Sm (space group R-3m), fcc Al (space group Fm-3m) and O₂ molecules.", "Magnetism: no moments survive from a start with parallel spins. Sm's 4f moment is left out, since its 4f electrons are held in the core.", "Band gap (PBE+D3): 4.77 eV, direct, at Γ. The valence bands are as high at the zone-boundary point k = (0.5, 0, 0.5), to within 0.01 eV. Here k is in the reciprocal axes of the conventional cell."]}, "run_times": {"this_calculation": ["The learned potential PET-OMat, first guess at the structure, which DFT may not use (20 atoms): 14 s on 4 vCPUs (AMD EPYC).", "Our DFT code, PBE+D3 single point, 2 runs (20 atoms): 8 s (54 k-points, spin-polarised) and 8 s (200 k-points) on 4 vCPUs (AMD EPYC).", "Our DFT code, PBE+D3 relaxation (20 atoms, 54 k-points, 7 steps): 20 s on 4 vCPUs (AMD EPYC).", "Our DFT code, PBE+D3 single point with band energies, 2 runs (20 atoms, 54 k-points): 4 s (bands at 15 k-points) and 9 s (bands at 72 k-points) on 4 vCPUs (AMD EPYC).", "s-dftd3, D3 dispersion energies at several volumes (20 atoms): 1 s on 4 vCPUs (Intel Xeon).", "Together these used 4.3 vCPU-minutes."]}}